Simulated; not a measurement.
{"formula": "EuNpP2", "space_group": "R-3m", "property": "Bader charges", "method": {"name": "r²SCAN, with Bader's analysis of the density", "program": "our DFT code", "known_error": "In our tests on over 100 crystals, our DFT code's and VASP's mean charges of an element differed by 0.01 e in the median, and by about 0.3 e at most, in perchlorates, where our DFT code's match a calculation with all the electrons."}, "notes": ["A Bader charge is not an oxidation state: in a salt it's usually smaller, and in an alloy it also counts how the atoms share the space.", "Our own script averages the atoms' charges, and gives any maximum of the density on a bond between two like atoms of a non-metal or metalloid to those atoms.", "Electrons between the atoms, as in an electride, count as an atom's unless the density has a maximum there.", "The values leave out spin–orbit coupling.", "The remaining notes are on the crystal's structure and ground state.", "r²SCAN puts Eu's filled 4f levels too high, which narrows the gap of a compound of divalent Eu or closes it, and its volume can be 5% too small.", "A partly filled 5f shell has several states in r²SCAN, and a calculation can end in one that is up to 0.1 eV per atom above the lowest, with another gap and another ranking of the magnetic orders. In our tests, r²SCAN's volumes for metals with moments on uranium, plutonium or americium ran from 6% too small to 15% too large.", "The ground state's moments on neptunium are the spins alone, without the orbital moments that spin–orbit coupling brings. The real moments on neptunium, and their order, may be quite different, and in many such metals they vanish.", "DFT can miss strong correlation in the 5f bands of neptunium, so the real states at the Fermi level may be quite different.", "r²SCAN can give a metal moments that are too large, or that the real one lacks, and can choose the wrong order."], "structure": {"cell": {"a": 4.094, "c": 20.455}, "sites": [["Eu", "3a", 0, 0, 0], ["Np", "3b", 0, 0, 0.5], ["P", "6c", 0, 0, 0.2442]], "relaxed_in": "r²SCAN", "starting_structure": "a guess, made by putting other elements into another crystal's structure, and relaxing or resizing it with learned potentials"}, "values": {"mean_charges_e": {"Eu": 1.5, "Np": 1.7, "P": -1.6}, "mean_basin_volumes_Å3": {"Eu": 19.5, "Np": 20.9, "P": 29.3}}, "ground_state": {"method": "r²SCAN", "program": "our DFT code", "energy_above_hull_meV_per_atom": 0, "magnetic_order": "ferromagnetic"}, "run_times": {"this_property": ["Our DFT code, r²SCAN single point with Bader charges (4 atoms, 2,048 k-points, spin-polarised): 5.0 min on 4 vCPUs (Intel Xeon)."]}}